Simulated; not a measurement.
{"formula": "PrGeBO5", "space_group": "P3_1", "property": "lattice thermal conductivity", "of": {"temperature_K": 300}, "method": {"name": "the phonons' Boltzmann equation with three-phonon, four-phonon and isotope scattering, and wave-like tunnelling between branches, on forces from r²SCAN", "program": "Our DFT code, phono3py 4.13 and FourPhonon 1.3, with our own scripts for the force constants", "known_error": "In our test of r²SCAN near 300 K on 44 crystals that are bonded in three dimensions, it lay typically 13% above single crystals' measured values and 50% above polycrystals', and one in ten was off by a factor of 2."}, "notes": ["The crystal is taken as perfectly ordered, and any mixing of its elements on one kind of site, as in a solid solution, would usually lower the conductivity, and greatly if their masses differ widely.", "The conductivity is a mean over directions, for the perfect lattice as it is at 0 K, whether or not that survives to this temperature.", "The force constants were fitted to the forces in 92 randomly displaced supercells, with Born charges found by perturbation theory in our DFT code with r²SCAN.", "The strongest bonds set the cubic forces' share, which says little of a loosely held atom.", "The carriers' medians are weighted by the heat that each mode carries, and that of the free path needn't be the product of the other two. These medians follow whichever modes still carry the heat, so more scattering can raise them.", "Branches are counted from the lowest at each wavevector.", "The phonons' mesh has 343 wavevectors, and a listed mode's share of the heat is that of all its equivalent wavevectors together. The modes nearest Γ also stand for the longer waves that the mesh misses, so their shares, and those of the lowest frequencies, depend on the mesh.", "Tunnelling between branches is in the conductivity, and is left out of the shares of the heat and of the medians.", "The 4f levels of Pr, which scatter phonons and hold heat in a real crystal, are left out.", "An element's sites are numbered in the order in which the structure lists them.", "Wavevectors q are in the reciprocal axes of the conventional cell.", "Our tests of these vibrations against measurement had no crystal with a partly filled 4f shell in the core.", "The remaining notes are on the crystal's structure and ground state.", "Pr is calculated as trivalent, with its 4f electrons held in the core, so their moment and levels are left out. Its PAW file is pslibrary's, regenerated with an added f projector that was set by agreement with VASP.", "Pr's filled 4f level can really lie above the anions' bands, and narrow the gap greatly.", "The gap in r²SCAN is usually too narrow, unless a real 4f level lies inside it."], "values": {"conductivity_W_per_m_K": 3.6, "conductivity_by_axis_W_per_m_K": {"a": 2.9, "b": 2.9, "c": 5.0}, "isotopically_pure_conductivity_W_per_m_K": 3.6, "conductivity_in_100_nm_grains_W_per_m_K": 2.7, "conductivity_by_axis_within_one_100_nm_grain_W_per_m_K": {"a": 2.0, "b": 2.0, "c": 3.9}, "frequency_below_which_heat_is_carried_in_100_nm_grains_cm-1": {"50%": 70, "90%": 433}, "percent_of_heat_by_the_lowest_three_branches_in_100_nm_grains": 58, "lattice_thermal_diffusivity_mm2_per_s": 1.6, "isochoric_heat_capacity_MJ_per_m3_K": 2.29, "heat_carriers": {"median_free_path_nm": 29, "median_speed_km_per_s": 3.2, "median_lifetime_ps": 8.9, "percent_of_heat_capacity_that_carries_half_the_heat": 0.56}, "frequency_below_which_heat_is_carried_cm-1": {"50%": 58, "90%": 295}, "percent_of_heat_by_frequency_cm-1": {"0 to 100": 73, "100 to 200": 12, "200 to 300": 5, "300 to 400": 2, "400 to 500": 3, "500 to 600": 2, "over 600": 4}, "percent_of_heat_by_branch": {"1": 27, "2": 26, "3": 18, "4": 2, "5": 1, "6": 2, "7 to 72": 25}, "modes_that_carry_the_most_heat": [{"branch": 1, "at": "q = (1/7, 0, 0)", "equivalent_wavevectors": 6, "frequency_cm-1": 28, "speed_km_per_s": 3.4, "lifetime_ps": 46, "percent_of_heat": 7.8}, {"branch": 3, "at": "q = (1/7, 0, 0)", "equivalent_wavevectors": 6, "frequency_cm-1": 50, "speed_km_per_s": 5.8, "lifetime_ps": 13, "percent_of_heat": 6.2}, {"branch": 2, "at": "q = (1/7, 0, 0)", "equivalent_wavevectors": 6, "frequency_cm-1": 28, "speed_km_per_s": 3.5, "lifetime_ps": 29, "percent_of_heat": 5.1}, {"branch": 3, "at": "q = (1/7, 0, 1/7)", "equivalent_wavevectors": 6, "frequency_cm-1": 67, "speed_km_per_s": 5.7, "lifetime_ps": 9.8, "percent_of_heat": 4.0}, {"branch": 1, "at": "q = (0, 1/7, 1/7)", "equivalent_wavevectors": 6, "frequency_cm-1": 35, "speed_km_per_s": 3.2, "lifetime_ps": 30, "percent_of_heat": 3.9}, {"branch": 2, "at": "q = (0, 0, 1/7)", "equivalent_wavevectors": 2, "frequency_cm-1": 26, "speed_km_per_s": 3.2, "lifetime_ps": 70, "percent_of_heat": 3.5}, {"branch": 3, "at": "q = (0, 0, 1/7)", "equivalent_wavevectors": 2, "frequency_cm-1": 50, "speed_km_per_s": 6.8, "lifetime_ps": 12, "percent_of_heat": 2.7}, {"branch": 3, "at": "q = (0, 1/7, 1/7)", "equivalent_wavevectors": 6, "frequency_cm-1": 67, "speed_km_per_s": 5.3, "lifetime_ps": 7.3, "percent_of_heat": 2.5}], "heat_capacity_weighted_anharmonic_linewidth_percent_of_frequency": 2.0, "cubic_forces_at_classical_thermal_displacements_percent_of_harmonic": 13, "four_phonon_percent_of_heat_carrying_phonons_scattering": 9, "tunnelling_percent_of_conductivity": 13}, "structure": {"cell": {"a": 6.983, "c": 6.802}, "sites": [["Pr", "3a", 0.0021, 0.4156, 0], ["Ge", "3a", 0.4226, 0.0066, 0.1673], ["B", "3a", 0.0163, 0.8996, 0.9697], ["O", "3a", 0.02, 0.0646, 0.1019], ["O", "3a", 0.138, 0.6126, 0.6762], ["O", "3a", 0.1564, 0.3508, 0.3439], ["O", "3a", 0.3259, 0.1411, 0.3278], ["O", "3a", 0.5474, 0.3892, 0.6535]], "relaxed_in": "r²SCAN", "starting_structure": "a calculated one from the Materials Project"}, "ground_state": {"method": "r²SCAN", "program": "our DFT code", "energy_above_hull_meV_per_atom": 0, "magnetic_order_without_4f_moments": "none"}, "notes_on_the_results": {"notes": ["The conductivity would be 9% higher without four-phonon scattering, and unchanged in the relaxation-time approximation.", "Our own correction for the longest sound waves, which phono3py's mesh samples poorly, gives 15% of the conductivity.", "The grains' walls are taken to scatter every phonon. The conductivity in grains includes 0.47 W/(m K) of tunnelling, which was calculated again with the walls' scattering added to the modes' widths. The values by axis within one grain include tunnelling.", "Tunnelling isn't calculated again for the mean values without four-phonon scattering and with one isotope of each element, but is held at 0.46 W/(m K).", "By the fitted force constants, the lowest optical mode at Γ is 92 cm⁻¹, with 57% of its kinetic energy on Pr, 26% on O (13% on O5) and 16% on Ge; and the lowest mode of the waves that double the cell, at A, is 62 cm⁻¹, moving the atoms mostly perpendicular to c, with 54% of its kinetic energy on Pr, 23% on O and 21% on Ge. A mode can be low because its atoms are heavy, so these shares needn't show which atom is held most loosely.", "A separate calculation of its harmonic spectrum, by frozen waves, found no imaginary mode at its own wavevectors."]}, "run_times": {"this_property": ["Drawing of randomly displaced supercells: 3 s on 4 vCPUs (AMD EPYC).", "Our DFT code, r²SCAN single point, 78 runs: from 11 s (120 atoms, 2 k-points) to 34 s (120 atoms, 2×2×2 k-mesh) on 16 vCPUs, summing to 21 min.", "Our DFT code, r²SCAN single point, 18 runs: from 16 s (72 atoms, 2 k-points) to 34 s (72 atoms, 4 k-points) on 4 vCPUs (AMD EPYC), summing to 7.6 min.", "Our DFT code, r²SCAN DFPT permittivity and Born charges with their ground state (24 atoms, 4×4×4 k-mesh): 3.2 min on 16 vCPUs (AMD EPYC).", "phono3py and FourPhonon, phonon Boltzmann transport with three-phonon scattering and randomly sampled four-phonon processes, after a fit of force constants to given forces (24 atoms, 343 three-phonon q-points): 9.3 min on 16 vCPUs (AMD EPYC).", "Together these used 9.4 vCPU-hours."]}}